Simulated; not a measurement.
{"formula": "Ni2Pd4As3", "space_group": "Amm2", "property": "relaxed structure and formation energy", "method": {"name": "r²SCAN", "program": "dft", "known_error": "On compounds other than oxides and halides in our tests, it missed measured formation enthalpies by 0.06 eV per atom and volumes by 1.6% on average. Its competing phases and elements may have used any of our builds. Put on one zero, their energies agreed within 0.13 meV per atom in nine of ten, but about one magnetic run in fifty ended in another state."}, "notes": ["A learned potential took the relaxation's first steps, and DFT finished it. No distortion of lower symmetry was looked for, except any that an order of spins or orbitals brings, so the crystal may be unstable against one.", "The hull is built from a list of measured and predicted phases of these elements, in the same method. Most of those were relaxed by a learned potential and then loosely by DFT, which in a few left the potential's cell as it was.", "In our tests the cohesive energies of 22 transition metals missed by 0.4 eV per atom on average, and a compound carries its elements' errors in proportion.", "The states at the Fermi level are averaged over about 0.1 eV.", "A label such as Pd1 counts that element's sites, in the structure's order.", "Our list of phases has no other structure of this formula, so none was compared.", "The relaxed crystal is itself among the listed phases, one from the Materials Project."], "values": {"formation_energy_eV_per_atom": -0.324, "energy_above_hull_meV_per_atom": 32, "cohesive_energy_eV_per_atom": 4.14, "band_gap_eV": 0.0, "states_at_fermi_level_per_eV_per_atom": 0.6, "unenhanced_sommerfeld_coefficient_mJ_per_K2_per_mol_of_atoms": 1.42, "density_g_per_cm3": 9.82, "volume_Å3_per_atom": 14.42, "magnetic_order": "none", "dimensions_of_bonding": 3, "is_polar": true, "nearest_neighbours_Å": {"Ni–As": 2.34, "Pd–As": 2.49}, "neighbours": {"Ni": "4 As (1 at 2.34, 1 at 2.38 and 2 at 2.42 Å), 1 Ni at 2.69 Å and 7 Pd at 2.81 to 2.98 Å [NiAs₄ tetrahedron, angles 101 to 114°]", "Pd1": "4 As (2 at 2.49 and 2 at 2.58 Å), 2 Ni at 2.85 Å and 6 Pd (4 at 2.90 and 2 at 2.92 Å) [PdAs₄ tetrahedron, angles 93 to 118°]", "Pd2": "5 As (1 at 2.50 and 4 at 2.67 Å), 4 Ni at 2.91 Å and 4 Pd (2 at 2.92 and 2 at 3.19 Å)", "Pd3": "5 As (2 at 2.58, 1 at 2.61 and 2 at 2.80 Å), 4 Ni (2 at 2.81 and 2 at 2.98 Å) and 3 Pd (2 at 2.90 and 1 at 3.19 Å)", "As1": "4 Ni at 2.42 Å and 5 Pd (1 at 2.50, 2 at 2.58 and 2 at 2.61 Å) [AsNi₄Pd₅ tricapped trigonal prism]", "As2": "2 Ni at 2.34 and 2.38 Å and 7 Pd at 2.49 to 2.80 Å [AsNi₂Pd₇ tricapped trigonal prism]"}, "lowest_mixture_of_other_formulas": [{"formula": "NiPdAs", "space_group": "Pnma", "share_of_atoms": 0.5, "formation_energy_eV_per_atom": -0.336, "structure_is_by_analogy": true}, {"formula": "NiPd2As2", "space_group": "Ibam", "share_of_atoms": 0.278, "formation_energy_eV_per_atom": -0.381, "structure_is_by_analogy": true}, {"formula": "Pd3As", "space_group": "I-4", "share_of_atoms": 0.222, "formation_energy_eV_per_atom": -0.368, "structure_is_from": "the Materials Project"}], "energy_above_that_mixture_meV_per_atom": 32}, "structure": {"cell": {"a": 3.74, "b": 10.634, "c": 6.528}, "sites": [["Ni", "4d", 0, 0.1265, 0], ["Pd", "2a", 0, 0, 0.3842], ["Pd", "2b", 0.5, 0, 0.7283], ["Pd", "4e", 0.5, 0.2061, 0.3299], ["As", "2b", 0.5, 0, 0.1117], ["As", "4d", 0, 0.1719, 0.6434]], "relaxed_in": "r²SCAN", "before_relaxation": {"source": "a calculated one from the Materials Project", "space_group": "Amm2", "cell": {"a": 3.721, "b": 10.765, "c": 6.663}, "sites": [["Ni", "4d", 0, 0.1274, 0], ["Pd", "2a", 0, 0, 0.3882], ["Pd", "2b", 0.5, 0, 0.7354], ["Pd", "4e", 0.5, 0.2034, 0.3312], ["As", "2b", 0.5, 0, 0.1138], ["As", "4d", 0, 0.1715, 0.6453]]}}, "notes_on_the_results": {"notes": ["Through its 4 As, Ni shares edges with 1 Ni and 7 Pd, and corners with 6 Ni (Ni–As–Ni 101 to 145°) and 10 Pd. Through its 4 As, Pd1 shares edges with 2 Ni and 6 Pd, and corners with 8 Ni and 8 Pd (Pd–As–Pd 93 to 134°). Through their 5 As, Pd2 and Pd3 each share edges with 4 Ni and 8 Pd, and corners with 4 Ni and 12 Pd (Pd–As–Pd 114 to 140°).", "The formation energy is relative to ferromagnetic fcc Ni, fcc Pd (ferromagnetic in r²SCAN, unlike the real metal; the moments lower that metal by about 10 meV per Pd atom) and black As (not its usual form).", "No lower state came from starting with parallel or opposed spins."]}, "run_times": {"relaxation_and_ground_state": ["r²SCAN single point, 8 runs (9 atoms): from 15 s (72 k-points, spin-polarised) to 46 s (704 k-points) on 4 vCPUs (AMD EPYC), summing to 3.8 min.", "r²SCAN single point, 4 runs (18 atoms, spin-polarised, light settings): from 22 s (144 k-points) to 27 s (120 k-points) on 16 vCPUs (AMD EPYC), summing to 96 s.", "r²SCAN relaxation, 2 runs (9 atoms): 18 s (300 k-points, 6 steps) and 26 s (704 k-points, 5 steps) on 16 vCPUs (AMD EPYC).", "r²SCAN single point with band energies (9 atoms, 336 k-points, bands at 289 k-points): 20 s on 16 vCPUs (AMD EPYC).", "Together these used 58 vCPU-minutes."]}}